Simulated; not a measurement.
{"material": "amorphous SiO₂/largely crystalline HfO₂ with an oxide layer of 75% Po and 25% Dy", "family": "dipole layers between amorphous silica and largely crystalline hafnia", "design": {"dopant": "Dy", "codopant": "Po", "share": 75}, "added_cations_1e14_per_cm2": {"Dy": 1.81, "Po": 5.44}, "method": "Learned potentials made this structure. NEP89 quenched the two films, and PET-MAD relaxed them, and then, with every mass set to 25 u, melted the middle of the stack at 5000 K, held it at 3200 K for 4.5 ps, cooled it to 1400 K in 9 ps and then to 100 K, and relaxed it. r²SCAN in our DFT code at 500 eV (PAW, Γ point, dipole correction) then relaxed it for up to 12 steps, towards 0.12 eV/Å. Atoms tagged 0 stayed where the potentials put them, and those tagged 2 moved as one body. The undoped stacks' and crystalline oxides' values were calculated beforehand in our DFT code, with the same PAW files. A threshold shift is the vacuum step of a blank, which is the same stack with a layer of HfO₂, less this stack's. The learned potential is poor for open 4f shells, so it melted Y in place of Dy, and only the DFT relaxation tells the two apart. There Dy is trivalent, with its 4f electrons held in the core, so their levels are left out of the gap.", "check_against_measurements": "This method missed its check: for six elements, differences between mean shifts were 0.32 V off, where 0.25 was allowed and predicting no change gives 0.44. That supports a large change's direction, and not its size. The other quantities are unchecked. Measured with Dy alone, in other stacks: about −0.25 V from a 1 nm cap, of which an unknown share reached the interface (Van Elshocht et al., Journal of Vacuum Science and Technology B 27, 209, 2009). No measured shift was compared for Po.", "limits": "There is no silicon channel, gate metal or fixed charge, and the layer was put at the interface by hand. The potentials have no explicit long-range electrostatics. PET-MAD's energies favour large dipoles more than r²SCAN's do, so it probably exaggerates differences between layers. The slab's free faces can set its gap. The melt's height is fixed by an assumed volume for each oxide, which the added thickness mostly repeats.", "note": "This is one small glass. Its step scatters from glass to glass by 0.6 to 1.2 V, depending on the layer, so only the mean of many is a prediction. A state's shares are as our DFT code divides it among the atoms, and another division would give other shares.", "caution": "Some of these results are doubtful; see the notes after them.", "zero_of_the_shifts": "The blank only adds HfO₂ to HfO₂, which should shift nothing, yet its vacuum step lies 0.26 ± 0.05 V from that of the stack with no layer, for an unknown cause. So the zero of these shifts is unsure by about that much, and those from the blank were mostly more negative than the measured ones.", "threshold_shift_of_all_cells_V": {"mean": -0.756, "standard_error": 0.068, "cells": 127, "mean_from_the_stack_with_no_layer": -0.495}, "r2SCAN": {"vacuum_step_hafnia_less_silica_eV": 0.877, "slab_gap_eV": 2.194, "highest_filled_state_shares": {"O": 0.96, "Si": 0.0, "Hf": 0.04, "Po": 0.0, "Dy": 0.0}, "lowest_empty_state_shares": {"O": 0.49, "Si": 0.02, "Hf": 0.02, "Po": 0.47, "Dy": 0.0}, "threshold_shift_V": -1.845, "largest_force_left_eV_per_angstrom": 0.344, "dopants": {"Dy": {"effective_coordination_number": 5.06, "oxygen_bond_angstrom": 2.263, "share_of_its_oxygens_on_Si": 0.45, "share_of_its_oxygens_on_Hf": 0.36}, "Po": {"effective_coordination_number": 3.47, "oxygen_bond_angstrom": 2.064, "share_of_its_oxygens_on_Si": 0.19, "share_of_its_oxygens_on_Hf": 0.76}}, "Si_O_Si_bridges": 44, "oxygens_on_one_Si": 8, "O_O_bonds": 0}, "structure_from_the_learned_potentials": {"cell_angstrom": [10.5, 10.5, 30.0], "elements": "O O O Si O O Si O O Si Si Si O O Si Si O Si O Si O Si Si Si O O Si O Si O O O Si Si O O Si O O Si O O Si O O O O O O O O O O Si O Si Si O O Si O O O O O O O O Si O O O O Hf Hf O O O O O O O O Hf Hf O O Hf O O O Hf O O O O Hf Hf O O O O Hf O Hf O O O Hf O Hf Hf O O O O O Hf Hf Hf O O O Hf Hf O O Hf O Hf O O O Hf O Hf O O O O Hf O Hf O O Po Po O Po Po O O O Dy O O Dy Po O O O O O Po O O O", "tags": "01101111001111000100001000001101110101111011110100001100111001111000101021211221222121121211111111222211122221221211122112212211122222112112221111111111111111111111111", "positions_angstrom": [[9.99, 1.163, 5.58], [6.822, 0.947, 11.268], [5.197, 1.003, 15.819], [6.334, 0.602, 7.37], [10.249, 8.196, 9.516], [8.752, 4.917, 12.213], [8.863, 3.431, 11.429], [0.394, 9.511, 11.548], [8.33, 4.993, 8.072], [7.31, 4.896, 9.336], [10.41, 1.822, 9.498], [4.265, 8.705, 10.051], [8.231, 9.343, 10.824], [10.222, 3.053, 10.569], [10.016, 8.405, 7.961], [2.273, 7.023, 7.19], [2.165, 5.665, 6.292], [8.111, 6.367, 11.778], [5.89, 4.426, 8.656], [10.462, 2.546, 6.369], [2.137, 4.033, 8.361], [7.879, 7.685, 6.146], [4.281, 3.905, 11.523], [8.198, 4.75, 6.456], [9.816, 9.944, 7.46], [5.176, 10.099, 6.818], [4.969, 8.501, 7.04], [7.59, 0.715, 6.351], [4.213, 0.471, 14.662], [7.502, 6.209, 10.251], [8.616, 7.689, 7.584], [4.712, 2.362, 11.322], [1.584, 4.681, 12.452], [9.684, 8.627, 10.949], [2.608, 6.528, 8.715], [7.709, 3.616, 10.288], [9.007, 10.452, 6.135], [3.056, 3.948, 12.574], [3.821, 4.59, 10.15], [7.727, 0.223, 10.136], [2.384, 0.448, 12.097], [3.49, 7.952, 6.595], [5.295, 6.586, 12.278], [9.381, 7.353, 11.872], [9.061, 1.013, 9.815], [3.799, 9.398, 15.029], [8.546, 9.016, 5.383], [0.613, 3.592, 13.153], [6.987, 0.029, 8.735], [0.841, 7.789, 7.239], [8.214, 6.169, 5.613], [1.482, 3.083, 6.008], [4.589, 7.486, 11.101], [5.217, 0.852, 11.616], [6.249, 7.796, 6.302], [5.566, 3.624, 7.257], [2.432, 5.112, 9.542], [6.836, 7.012, 12.552], [1.176, 0.852, 9.796], [2.477, 4.132, 6.776], [10.492, 2.224, 7.952], [8.647, 2.496, 12.726], [4.832, 10.125, 10.627], [2.653, 9.084, 10.077], [5.42, 4.962, 12.04], [5.664, 2.043, 7.57], [4.088, 3.887, 6.629], [4.992, 8.235, 8.629], [1.723, 10.222, 10.841], [6.736, 4.058, 6.209], [1.431, 5.13, 10.835], [9.41, 3.754, 6.026], [3.628, 0.463, 22.603], [8.887, 3.882, 20.495], [2.216, 5.72, 23.088], [8.227, 4.174, 18.604], [2.07, 9.29, 20.734], [8.837, 2.221, 24.568], [8.838, 9.217, 24.569], [2.379, 6.067, 20.42], [1.101, 0.47, 22.803], [6.352, 3.972, 22.803], [0.779, 9.221, 24.615], [7.207, 0.663, 17.037], [10.132, 0.47, 24.195], [2.913, 7.734, 18.439], [6.227, 2.247, 17.998], [2.217, 9.22, 23.088], [1.258, 9.606, 15.295], [8.838, 5.722, 24.57], [5.053, 0.478, 13.198], [2.53, 8.91, 16.84], [8.072, 2.144, 20.902], [7.777, 2.013, 15.335], [6.305, 6.205, 18.53], [5.182, 8.169, 20.039], [5.834, 9.983, 19.783], [5.937, 4.266, 17.912], [8.88, 7.464, 22.611], [3.587, 9.218, 24.561], [8.88, 0.466, 22.612], [0.778, 2.221, 24.616], [2.352, 3.969, 19.788], [2.627, 2.415, 18.55], [4.282, 1.468, 17.726], [6.353, 0.472, 22.803], [3.627, 3.967, 22.605], [1.099, 3.97, 22.8], [4.88, 7.47, 24.19], [7.825, 5.609, 20.97], [7.468, 9.221, 23.096], [2.215, 2.221, 23.088], [2.765, 0.042, 17.876], [6.026, 2.22, 24.616], [9.323, 0.297, 17.034], [5.593, 10.078, 17.798], [0.195, 3.886, 19.627], [4.88, 0.469, 24.188], [10.132, 3.97, 24.194], [9.994, 4.956, 17.881], [10.14, 6.375, 19.613], [1.102, 7.469, 22.802], [6.353, 7.472, 22.805], [9.047, 0.265, 20.472], [4.88, 3.97, 24.189], [6.027, 5.72, 24.617], [7.46, 9.337, 21.027], [4.354, 6.583, 19.233], [9.771, 0.154, 14.13], [7.467, 2.221, 23.095], [3.585, 2.218, 24.558], [3.587, 5.721, 24.56], [0.78, 5.719, 24.615], [10.132, 7.469, 24.194], [4.413, 5.907, 17.099], [1.249, 7.764, 19.716], [3.629, 7.466, 22.604], [0.246, 0.871, 19.783], [9.907, 8.812, 20.254], [8.877, 3.968, 22.612], [7.467, 5.721, 23.097], [6.027, 9.222, 24.616], [2.214, 0.705, 19.905], [2.231, 2.379, 21.018], [1.728, 5.005, 17.862], [2.933, 4.856, 16.219], [7.202, 6.73, 16.153], [2.451, 7.13, 15.62], [8.339, 7.398, 19.95], [9.866, 9.202, 16.032], [0.698, 8.528, 17.687], [8.419, 6.264, 14.638], [7.438, 9.753, 15.451], [1.146, 1.4, 13.605], [4.305, 3.397, 16.823], [4.378, 4.502, 19.412], [8.738, 4.064, 14.59], [2.601, 7.851, 13.757], [10.13, 4.131, 16.15], [8.854, 6.707, 17.374], [7.696, 0.17, 18.982], [4.398, 0.854, 19.771], [1.577, 6.065, 13.285], [7.806, 0.611, 13.87], [6.911, 4.701, 16.133], [4.417, 6.842, 13.62], [2.924, 1.427, 14.681]]}, "structure_after_r2SCAN": {"cell_angstrom": [10.5, 10.5, 30.0], "elements": "O O O Si O O Si O O Si Si Si O O Si Si O Si O Si O Si Si Si O O Si O Si O O O Si Si O O Si O O Si O O Si O O O O O O O O O O Si O Si Si O O Si O O O O O O O O Si O O O O Hf Hf O O O O O O O O Hf Hf O O Hf O O O Hf O O O O Hf Hf O O O O Hf O Hf O O O Hf O Hf Hf O O O O O Hf Hf Hf O O O Hf Hf O O Hf O Hf O O O Hf O Hf O O O O Hf O Hf O O Po Po O Po Po O O O Dy O O Dy Po O O O O O Po O O O", "tags": "01101111001111000100001000001101110101111011110100001100111001111000101021211221222121121211111111222211122221221211122112212211122222112112221111111111111111111111111", "positions_angstrom": [[9.99, 1.163, 5.58], [6.978, 1.057, 11.181], [5.811, 1.202, 15.662], [6.334, 0.602, 7.37], [10.3, 8.217, 9.496], [8.904, 4.973, 12.098], [8.945, 3.485, 11.363], [0.495, 9.548, 11.508], [8.33, 4.993, 8.072], [7.31, 4.896, 9.336], [10.503, 1.841, 9.498], [4.358, 8.76, 10.072], [8.307, 9.373, 10.8], [10.299, 3.101, 10.51], [10.016, 8.405, 7.961], [2.273, 7.023, 7.19], [2.165, 5.665, 6.292], [8.223, 6.407, 11.738], [5.89, 4.426, 8.656], [10.462, 2.546, 6.369], [2.137, 4.033, 8.361], [7.879, 7.685, 6.146], [4.348, 3.936, 11.491], [8.198, 4.75, 6.456], [9.816, 9.944, 7.46], [5.176, 10.099, 6.818], [4.969, 8.501, 7.04], [7.59, 0.715, 6.351], [4.705, 0.641, 14.64], [7.528, 6.221, 10.237], [8.616, 7.689, 7.584], [4.803, 2.405, 11.275], [1.714, 4.843, 12.46], [9.776, 8.683, 10.93], [2.608, 6.528, 8.715], [7.752, 3.622, 10.259], [9.007, 10.452, 6.135], [3.126, 3.973, 12.548], [3.846, 4.601, 10.123], [7.823, 0.243, 10.086], [2.514, 0.494, 12.135], [3.49, 7.952, 6.595], [5.418, 6.621, 12.278], [9.482, 7.396, 11.817], [9.181, 0.983, 9.767], [4.306, 9.565, 14.992], [8.546, 9.016, 5.383], [0.73, 3.797, 13.201], [6.987, 0.029, 8.735], [0.841, 7.789, 7.239], [8.214, 6.169, 5.613], [1.482, 3.083, 6.008], [4.693, 7.555, 11.135], [5.401, 0.925, 11.564], [6.249, 7.796, 6.302], [5.566, 3.624, 7.257], [2.449, 5.119, 9.536], [6.962, 7.008, 12.564], [1.304, 0.926, 9.814], [2.477, 4.132, 6.776], [10.492, 2.224, 7.952], [8.764, 2.593, 12.668], [4.975, 10.174, 10.611], [2.758, 9.154, 10.121], [5.476, 5.007, 11.991], [5.664, 2.043, 7.57], [4.088, 3.887, 6.629], [4.992, 8.235, 8.629], [1.82, 10.296, 10.88], [6.736, 4.058, 6.209], [1.477, 5.185, 10.837], [9.41, 3.754, 6.026], [4.437, 0.817, 22.462], [9.659, 4.237, 20.383], [3.025, 6.074, 22.947], [8.945, 4.536, 18.494], [2.858, 9.645, 20.619], [9.646, 2.575, 24.426], [9.647, 9.571, 24.427], [3.131, 6.39, 20.321], [1.91, 0.824, 22.661], [7.161, 4.325, 22.662], [1.588, 9.575, 24.473], [7.95, 0.937, 16.995], [10.941, 0.823, 24.054], [3.595, 8.077, 18.354], [6.969, 2.544, 17.856], [3.026, 9.573, 22.947], [1.79, 9.956, 15.188], [9.646, 6.075, 24.429], [5.364, 0.553, 13.121], [3.149, 9.223, 16.782], [8.859, 2.495, 20.754], [8.402, 2.207, 15.269], [7.045, 6.56, 18.352], [5.948, 8.527, 19.877], [6.571, 10.351, 19.708], [6.754, 4.576, 17.876], [9.689, 7.818, 22.469], [4.396, 9.571, 24.42], [9.689, 0.819, 22.47], [1.587, 2.574, 24.474], [3.077, 4.308, 19.659], [3.361, 2.766, 18.401], [5.001, 1.817, 17.592], [7.162, 0.826, 22.661], [4.436, 4.321, 22.463], [1.908, 4.324, 22.659], [5.689, 7.824, 24.048], [8.578, 5.961, 20.842], [8.277, 9.575, 22.954], [3.024, 2.575, 22.946], [3.485, 0.368, 17.743], [6.835, 2.574, 24.475], [10.07, 0.628, 16.882], [6.323, 10.412, 17.736], [0.936, 4.231, 19.493], [5.688, 0.823, 24.047], [10.941, 4.323, 24.053], [10.719, 5.307, 17.736], [10.878, 6.744, 19.432], [1.911, 7.823, 22.66], [7.162, 7.825, 22.663], [9.844, 0.621, 20.362], [5.689, 4.323, 24.048], [6.836, 6.073, 24.476], [8.235, 9.661, 20.898], [5.106, 6.944, 19.082], [10.211, 0.384, 13.936], [8.276, 2.575, 22.953], [4.394, 2.572, 24.417], [4.396, 6.075, 24.418], [1.589, 6.072, 24.473], [10.941, 7.823, 24.052], [5.062, 6.382, 16.914], [1.988, 8.088, 19.697], [4.438, 7.819, 22.462], [1.008, 1.218, 19.616], [10.688, 9.16, 20.226], [9.686, 4.322, 22.47], [8.276, 6.074, 22.955], [6.836, 9.576, 24.474], [2.973, 1.045, 19.793], [2.984, 2.727, 20.873], [2.446, 5.332, 17.737], [3.701, 5.172, 16.141], [7.875, 6.999, 15.995], [2.712, 7.382, 15.596], [9.112, 7.775, 19.947], [10.501, 9.434, 16.029], [1.331, 8.91, 17.642], [8.98, 6.481, 14.419], [8.109, 9.903, 15.501], [1.591, 1.583, 13.767], [5.072, 3.767, 16.705], [5.131, 4.866, 19.232], [9.3, 4.27, 14.506], [2.889, 8.025, 13.758], [10.747, 4.43, 16.037], [9.568, 7.031, 17.118], [8.464, 0.484, 18.898], [5.135, 1.23, 19.634], [1.854, 6.282, 13.185], [8.266, 0.771, 13.871], [7.546, 4.984, 16.026], [4.594, 6.896, 13.645], [3.456, 1.645, 14.709]]}, "notes_on_the_results": {"known_limit": "Where our DFT code holds a lanthanide's 4f shell in the core, it uses pslibrary's PAW files with an added f projector. That projector was set by agreement with VASP, so a repeat in VASP isn't wholly independent. "}, "run_times": ["melt and quench of 2 cells with the learned potential PET-MAD, 64 runs (167 atoms): 2,096 to 4,806 s each on 4 vCPUs (AMD EPYC, Intel Xeon).", "r²SCAN relaxation in our DFT code, 128 runs (167 atoms): 538 to 2,374 s each on 16 vCPUs (AMD EPYC, Intel Xeon).", "HSE06 single point in our DFT code, 4 runs (167 atoms): 766 to 1,958 s each on 16 vCPUs (AMD EPYC, Intel Xeon)."]}